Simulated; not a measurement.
{"formula": "In2O3", "space_group": "Ia-3", "property": "point defect", "of": {"defect": "Be on In's site", "site": ["In", "24d", 0.2839, 0, 0.25]}, "method": {"name": "HSE06 supercell at one k-point, with the atoms relaxed from where r²SCAN left them after a search in PBEsol, and corrected for its size, with r²SCAN's changes of energy in a larger supercell of 160 atoms", "program": "VASP 6.6.1, with our DFT code for the band gap and the permittivities, and pydefect 0.10.1 for the correction", "known_error": "Only two deep acceptors' levels were checked, which were 0.06 and 0.13 eV deeper than measured; it binds localised holes less deeply than our study in r²SCAN, by up to 2 eV in the widest gaps; those tests had no larger supercell and no relaxation in the hybrid. This method failed a later check on impurities of many sorts, though it would have passed without the cases in Ge. It missed 11 of 52 measured levels, and we allowed at most a fifth. With each missed one put at a band edge, it was off by 17% of the gap on average, and a guess of mid-gap by 24%. That leaves out 54 more, which it hadn't settled or hadn't been run for. Of the 33 in hosts other than Ge it missed 2, and was off by 9%, against that guess's 24%."}, "notes": ["The remaining notes are on the crystal's structure and ground state.", "The gap of an oxide of Zn, Cd, In or tetravalent Sn in r²SCAN is often half the real one."], "caution": "Some of these results are doubtful; see the notes after them.", "structure": {"cell": {"a": 10.158}, "sites": [["In", "8a", 0, 0, 0], ["In", "24d", 0.2839, 0, 0.25], ["O", "48e", 0.0954, 0.1402, 0.6321]], "relaxed_in": "r²SCAN", "starting_structure": "a measured one from the Crystallography Open Database"}, "values": {"host_band_gap_eV": 2.6, "stable_charges": [3, 2, 1, -1], "transition_levels": [{"charges": "+3/+2", "above_valence_band_eV": 0.72, "below_conduction_band_eV": 1.87}, {"charges": "+2/+1", "above_valence_band_eV": 0.78, "below_conduction_band_eV": 1.82}, {"charges": "+1/-1", "above_valence_band_eV": 1.49, "below_conduction_band_eV": 1.11}]}, "ground_state": {"method": "r²SCAN", "program": "our DFT code", "energy_above_hull_meV_per_atom": 0, "magnetic_order": "none"}, "notes_on_the_results": {"notes": ["Charges from +3 to −1 were calculated, in a supercell of 80 atoms whose images lie 10.2 Å apart. There, at one mean-value k-point, away from Γ, VASP relaxed 59 defect structures with PBEsol, and then, with r²SCAN, the best at each charge that the defect held. A relaxation stops, often at its first step in the second functional, once it is predicted to gain under 4 meV more in the first or 8 meV in the second, and that gain is counted. One that runs out of steps may have up to 50 meV left. The size correction (after Kumagai and Oba) uses a static permittivity of 10.5. Each of two sites of In had its own search through the charges. The numbers here are for the site In2, on which the defect costs least in r²SCAN, to within 0.05 eV, at a charge of 0.", "VASP then relaxed the perfect cell and six of the defect's structures in HSE06, on the same lattice. The perfect cell's atoms hardly moved. The valence-band top is the perfect cell's highest level, moved by r²SCAN's step from its k-point to the true top, and the gap of 2.6 eV is HSE06's by our DFT code.", "With r²SCAN, VASP also relaxed the states that are stable or nearly so in a larger supercell, of 160 atoms whose images lie 14.4 Å apart, and corrected them likewise. That changed their energies by +0.01 eV at +3, −0.03 eV at +2, +0.05 eV at +1, +0.12 eV at 0 and +0.04 eV at −1. HSE06 wasn't run in that cell, and its energies at those charges are given the same changes.", "As the Fermi level rises through the gap, the defect's charge goes from +3 to +2, then +1, then −1. (+3/+2) lies 0.72 eV above the valence-band top and 1.87 eV below the conduction-band bottom. (+2/+1) lies 0.78 eV above the valence-band top and 1.82 eV below the conduction-band bottom. (+1/−1) lies 1.49 eV above the valence-band top and 1.11 eV below the conduction-band bottom. It takes more than one electron at once (negative U), and there the charge 0 lies 0.45 eV higher.", "Counting from the valence-band top, the study from r²SCAN's energies, in the same gap, has (+3/+2) at 0.45 eV; (+2/+1) at 0.87 eV; (+1/0) at 1.35 eV; (0/−1) at 1.37 eV. That study's energy at a charge of 0 isn't plain r²SCAN's, whose self-interaction tends to spread a carrier. The trapped hole's energy is taken from its orbital, as calculated in the same structure without that carrier.", "At a charge of −1, it has 3 O at 1.61 to 1.68 Å, where In had 6 O at 2.14 to 2.22 Å (of which 3 O are now 2.90 to 3.18 Å away), and lies 0.8 Å off the site. At a charge of +1, it has 4 O at 1.63 to 1.77 Å, where In had 6 O at 2.14 to 2.22 Å (of which 2 O are now 2.45 to 2.82 Å away), and lies 0.6 Å off the site, and one O atom has moved 1.4 Å towards the defect's site, and two O have formed a bond of 1.47 Å. At a charge of +2, with one unpaired electron and 84% of the atoms' spin on two O, it has 4 O at 1.63 to 1.73 Å, where In had 6 O at 2.14 to 2.22 Å (of which 2 O are now 2.63 to 2.98 Å away), and lies 0.8 Å off the site, and one O atom has moved 1.9 Å towards the defect's site, and two O have formed a bond of 1.41 Å. At a charge of +3, it has 4 O at 1.60 to 1.81 Å, where In had 6 O at 2.14 to 2.22 Å (of which 2 O are now 2.69 Å away), and lies 0.9 Å off the site, and one O atom has moved 1.9 Å towards the defect's site, and two O have formed a bond of 1.43 Å.", "The defect's own relaxation in HSE06 gained 0.08 eV at +3, 0.07 eV at +2, 0.04 eV at +1, 0.37 eV at 0 and 0.04 eV at −1. With self-interaction taken out, the study in r²SCAN traps a hole 1.37 eV from the valence-band top, at a charge of 0. Methods can differ by half an eV or more on such a carrier, even on one structure.", "The following capture's numbers are only for information, and aren't settled, since one of its two states isn't counted as stable. At a charge of 0 the defect can capture an electron from the conduction-band bottom, which frees 1.56 eV. The atoms then move, by 2.9 amu^½ Å in mass-weighted distance, and give 1.10 eV to phonons, so the emission peaks at 0.45 eV. Of that relaxation, 0.26 eV is the correction for the cell's size, mostly for the ions' polarisation beyond it. The motion and its forces are only those within the cell. By the forces that set off that motion, the phonons' mean energy is 47 meV, and so the Huang–Rhys factor is 23. That makes the band 0.54 eV wide at half its height in the cold, and 0.63 eV at 300 K. The two states' parabolas cross 0.05 eV up, which is the classical barrier to capture without light. Any error in HSE06's gap passes into these energies. This capture is at the level (0/−1), 1.04 eV above the valence-band top and 1.56 eV below the conduction-band bottom. That isn't among the levels above, since the state at a charge of 0 misses being stable by 0.45 eV where it comes nearest. In that state, with one unpaired electron and 78% of the atoms' spin on one O, it has 3 O at 1.59 to 1.68 Å, where In had 6 O at 2.14 to 2.22 Å (of which 3 O are now 2.87 to 3.10 Å away), and lies 0.8 Å off the site.", "The levels on the other site are only for information, and are from r²SCAN's energies in the first supercell, counted from HSE06's valence-band top. On In1 it costs 0.33 eV more in mid-gap, and has (+3/+2) at 0.41 eV; (+2/+1) at 1.08 eV; (+1/0) at 1.19 eV; (0/−1) at 1.32 eV.", "This Be has no valence electron left to give once the defect's charge is −1, so at +1 and +3 the further holes are on the host's atoms. Only the nearest neighbours are listed, so longer bonds may be left out. An element's sites are numbered in the order in which the structure lists them.", "The charge +2 is stable by only 0.03 eV, which is within this method's error, so it may not be stable at all. In the study in r²SCAN, the last hole at a charge of +3 is bound hardly more deeply, if at all, than one that traps itself in the perfect crystal, which gains 0.34 eV with its self-interaction avoided. So it may belong or pass to the host, and that charge may not be stable. HSE06 often makes so wide a gap too narrow, by a few tenths of an eV or, in the widest, by over 2 eV, so levels may lie further from one edge or both than is given, and one just inside the true gap may be missed.", "The functionals r²SCAN, HSE06 and DD-RSH-CAM agree that this defect can turn positive (a donor level) or negative (an acceptor level), but not on its charges: in r²SCAN it is stable at a charge of +3, +2, +1, 0 and −1; in HSE06 and DD-RSH-CAM at +3, +2, +1 and −1. A level counts here however deep it is, and needn't dope the crystal. Of the levels that can be compared, (+3/+2) differs most: r²SCAN, HSE06 and DD-RSH-CAM put it 17%, 28% and 42% of the way up their gaps, and differ by 25% of the gap. These results aren't independent: each hybrid starts from r²SCAN's structures and spins and tries no other charge, and r²SCAN takes HSE06's band edges.", "Across a series of dopants on In's site in this crystal, r²SCAN and HSE06 mostly agree on the trend of the levels that both give as values. Among 13 dopants, 40 pairs of those levels have the same charges and lie at least 5% of the gap apart in some functional, and both put 38 of these pairs in the same order. That leaves out any level that one of them doesn't settle, on which they may agree less. On whether a dopant can turn positive, negative, both or neither anywhere in the gap, they agree for 12 of the 14 whose stable charges both give. DD-RSH-CAM has too few of those levels to be compared."]}, "run_times": {"this_property": ["Our DFT code, r²SCAN single point (40 atoms, 3×3×3 k-mesh): 7 s on 4 vCPUs (AMD EPYC).", "Our DFT code, HSE06 single point with band energies (40 atoms, 3×3×3 k-mesh, bands at 4 k-points): 1.7 min on 32 vCPUs (AMD EPYC).", "Our DFT code, r²SCAN single point with band energies (40 atoms, 32 k-points, bands at 4 k-points): 18 s on 4 vCPUs (AMD EPYC).", "Our DFT code, r²SCAN DFPT Γ-point phonons, permittivity and Born charges with their ground state (40 atoms, 3×3×3 k-mesh, further k-points of its own for the field's response): 2.6 min on 16 vCPUs (AMD EPYC).", "pydefect, finite-size charge corrections, 94 runs: 2 to 5 s each on 4 vCPUs, summing to 4.4 min.", "Its runs, timed or not, include those on the perfect crystal, and the semilocal search for the defect's structures."]}}